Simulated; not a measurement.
{"material": "P4/mbm YB₄(100) on Fm-3m LaS(100)", "family": "joints between two conductors", "design": {"substrate": "LaS", "film": "YB4", "fit": 1}, "method": "One abrupt interface between two stoichiometric slabs in vacuum, at 0 K, with the film strained to the substrate. Each crystal was relaxed beforehand in r²SCAN+rVV10 in VASP. The learned potential PET-MAD ranked its faces and endings, and with D3 chose the arrangement, and but for a ferromagnet set the film's thinning and inner displacements and each slab's far face, which DFT holds as they are. r²SCAN+rVV10 in our DFT code (PAW, 480 eV, dipole correction) relaxed up to 6 Å on each side of the interface, and the same atoms of each slab alone, for up to three pairs of endings. The values are those of the pair with the highest work of separation less what its two cuts cost in the potential.", "check_against_measurements": {"summary": "The works were compared with published values for 30 pairs. The 6 pairs of solid elements, whose values rest on estimated surface energies, were 0.27 J/m² off (root mean square), but the 24 of a metal on a carbide, nitride or boride, mostly measured as liquid drops and then raised by 28% (the median by which the solid metals' calculated surface energies exceed their liquids' measured surface tensions), were 1.3 J/m² too high on average, and their differences hardly beat predicting none (1.15 against 1.26 J/m²). The work functions of 41 faces, nearly all of elements, were 0.31 eV off, and 0.11 eV too low on average. Works between other compounds, and the distance, are unchecked. About a fifth of the library was added after this comparison: most of its magnets, ordered alloys and semimetals, every crystal of over 24 atoms, and those with Pr, Nd or a noble gas.", "properties": {"work of separation": {"bar": "missed, with an error in a change of 1.18 J/m², against a bar of 0.45 and 1.44 for predicting no change", "least_change_taken_as_resolved": "1.45 J/m²"}, "contact potential": {"bar": "missed, with an error in a change of 0.41 eV, against a bar of 0.30 and 0.82 for predicting no change", "least_change_taken_as_resolved": "0.45 eV"}}}, "warnings": ["Nothing tests whether the two crystals would react, or whether this interface could be grown. Other faces, endings or oxygen contents can give very different values."], "substrate": {"formula": "LaS", "space_group": "Fm-3m", "lattice_lengths_A": [5.866, 5.866, 5.866], "face": "(100)", "cells_in_the_ending": 1, "outer_planes_before_relaxing": "LaS, LaS at 2.9 Å", "bare_work_function_eV": 2.02}, "film": {"formula": "YB4", "space_group": "P4/mbm", "lattice_lengths_A": [7.096, 7.096, 4.013], "face": "(100)", "cells_in_the_ending": 1, "outer_planes_before_relaxing": "YB, B at 0.7 Å, B₃ at 1.2 Å, B at 1.6 Å", "bare_work_function_eV": 3.73}, "fit": "3 cells of YB₄(100) on 5 of LaS(100), with [001] along [011], in 86.0 Å² and 160 atoms; the film is strained by +3.4% and −2.6% in the plane and +0.0% along its normal", "values": {"work_of_separation_J_per_m2": 1.86, "shortest_distance_across_A": 2.57, "contact_potential_eV": 1.7}, "standard_errors": {}, "definitions": {"work_of_separation_J_per_m2": "The energy to part the interface into two relaxed slabs, with the film still strained.", "shortest_distance_across_A": "The shortest distance between an atom of the substrate and one of the film.", "contact_potential_eV": "The film's work function less the substrate's, on the bare faces that join."}, "search": ["the learned potential PET-MAD, with D3's dispersion, relaxed 32 placings, and has a work of separation of 1.85 J/m² for this one", "LaS ends, before relaxing and in one cell of its face, in LaS, LaS at 2.9 Å", "YB₄ ends, before relaxing and in one cell of its face, in YB, B at 0.7 Å, B₃ at 1.2 Å, B at 1.6 Å"], "other_endings": [], "bonding": "shortest distance across 2.57 Å (B–La, the film's atom first); contacts within 1.17 times their covalent radii and 0.7 Å of both atoms' shortest: B–La 10.5 per nm² at 2.57–3.30 Å, Y–S 3.5 per nm² at 2.76–3.02 Å, Y–La 4.7 per nm² at 3.57–3.58 Å", "structure": {"cell_A": [[4.148, 0.0, 0.0], [0.0, 20.738, 0.0], [0.0, 0.0, 38.4]], "symbols": "La S La S La S La S La S La S La S La S La S La S La S La S La S La S La S La S La S La S La S La S Y B B B B B B B B Y Y B B B B B B B B Y Y B B B B B B B B Y Y B B B B B B B B Y Y B B B B B B B B Y Y B B B B B B B B Y Y B B B B B B B B Y Y B B B B B B B B Y Y B B B B B B B B Y Y B B B B B B B B Y Y B B B B B B B B Y Y B B B B B B B B Y", "substrate_atoms": 40, "positions_from_the_learned_potential_A": [[2.07, 2.08, 7.09], [4.15, 0.01, 6.84], [4.15, 0.0, 9.88], [2.07, 2.08, 9.89], [2.07, 2.08, 12.76], [0.0, 20.72, 12.86], [0.0, 0.04, 15.79], [2.07, 2.08, 15.71], [2.07, 6.23, 7.09], [4.15, 4.15, 6.84], [4.15, 4.15, 9.88], [2.07, 6.23, 9.89], [2.08, 6.27, 12.82], [0.0, 4.19, 12.82], [4.15, 4.15, 15.78], [2.07, 6.37, 15.8], [2.07, 10.38, 7.09], [4.15, 8.3, 6.84], [4.15, 8.3, 9.88], [2.07, 10.37, 9.89], [2.07, 10.34, 12.73], [0.0, 8.29, 12.88], [0.0, 8.57, 16.53], [2.08, 10.31, 15.56], [2.07, 14.52, 7.09], [4.15, 12.45, 6.84], [4.15, 12.45, 9.88], [2.07, 14.52, 9.89], [2.08, 14.52, 12.82], [0.0, 12.44, 12.78], [0.0, 12.33, 15.66], [2.08, 14.39, 15.88], [2.07, 18.67, 7.09], [4.15, 16.6, 6.84], [4.15, 16.59, 9.88], [2.07, 18.67, 9.89], [2.08, 18.63, 12.84], [0.0, 16.57, 12.97], [0.01, 16.39, 16.58], [2.07, 18.67, 15.79], [2.08, 16.35, 31.54], [0.0, 14.6, 31.56], [4.14, 11.35, 30.77], [4.15, 12.99, 30.75], [2.92, 14.18, 30.4], [1.23, 14.18, 30.4], [4.15, 15.41, 29.99], [4.15, 17.05, 29.7], [0.0, 13.93, 29.1], [2.07, 12.01, 29.08], [2.07, 15.38, 28.08], [0.0, 17.36, 28.01], [0.0, 13.56, 27.42], [0.0, 11.92, 27.05], [1.24, 17.62, 26.79], [2.91, 17.62, 26.79], [0.0, 16.39, 26.51], [0.0, 14.74, 26.17], [0.0, 10.95, 25.54], [2.07, 12.92, 25.51], [2.07, 16.38, 24.52], [0.0, 14.41, 24.49], [0.0, 11.29, 23.86], [0.0, 12.93, 23.51], [2.91, 14.15, 23.24], [1.24, 14.15, 23.24], [0.0, 15.37, 22.99], [0.0, 17.01, 22.64], [0.0, 13.9, 22.01], [2.07, 11.92, 21.93], [2.08, 15.44, 20.98], [4.15, 17.36, 20.98], [0.0, 13.61, 20.31], [0.0, 11.95, 19.95], [1.24, 17.63, 19.73], [2.91, 17.63, 19.73], [4.15, 16.43, 19.41], [0.0, 14.8, 19.12], [0.0, 11.1, 18.36], [2.08, 13.07, 18.52], [2.08, 9.44, 31.54], [0.0, 7.69, 31.56], [4.14, 4.44, 30.77], [4.15, 6.08, 30.75], [2.92, 7.27, 30.4], [1.23, 7.27, 30.4], [4.15, 8.49, 29.99], [4.15, 10.14, 29.7], [0.0, 7.01, 29.1], [2.07, 5.1, 29.08], [2.07, 8.47, 28.08], [0.0, 10.45, 28.01], [0.0, 6.65, 27.42], [0.0, 5.01, 27.05], [1.24, 10.7, 26.79], [2.91, 10.7, 26.79], [0.0, 9.48, 26.51], [0.0, 7.83, 26.17], [0.0, 4.04, 25.54], [2.07, 6.01, 25.51], [2.07, 9.46, 24.52], [0.0, 7.5, 24.49], [0.0, 4.38, 23.86], [0.0, 6.03, 23.51], [2.91, 7.25, 23.24], [1.24, 7.25, 23.24], [0.0, 8.47, 22.97], [0.0, 10.11, 22.58], [0.0, 6.99, 22.02], [2.08, 5.0, 21.95], [2.07, 8.54, 20.9], [0.0, 10.46, 20.88], [4.15, 6.68, 20.34], [4.15, 5.01, 20.02], [1.24, 10.75, 19.6], [2.91, 10.75, 19.6], [4.15, 9.53, 19.28], [4.15, 7.82, 19.11], [0.0, 4.18, 18.47], [2.08, 5.98, 18.53], [2.08, 2.53, 31.54], [0.0, 0.77, 31.56], [4.14, 18.26, 30.77], [4.15, 19.9, 30.75], [2.92, 0.36, 30.4], [1.23, 0.36, 30.4], [4.15, 1.58, 29.99], [4.15, 3.22, 29.7], [0.0, 0.1, 29.1], [2.07, 18.93, 29.08], [2.07, 1.56, 28.08], [0.0, 3.54, 28.01], [0.0, 20.47, 27.42], [0.0, 18.84, 27.05], [1.24, 3.79, 26.79], [2.91, 3.79, 26.79], [0.0, 2.57, 26.51], [0.0, 0.92, 26.17], [0.0, 17.87, 25.54], [2.07, 19.84, 25.51], [2.07, 2.55, 24.52], [0.0, 0.58, 24.49], [0.0, 18.2, 23.86], [0.0, 19.85, 23.52], [2.91, 0.33, 23.24], [1.24, 0.34, 23.24], [0.0, 1.55, 22.99], [0.0, 3.19, 22.62], [0.0, 0.08, 22.02], [2.07, 18.84, 21.99], [2.07, 1.6, 20.92], [0.0, 3.52, 20.94], [4.15, 20.52, 20.33], [4.15, 18.86, 20.07], [1.23, 3.77, 19.66], [2.92, 3.77, 19.66], [4.15, 2.57, 19.27], [4.15, 0.9, 19.1], [0.0, 18.01, 18.56], [2.07, 19.77, 18.54]], "relaxed_positions_A": [[2.07, 2.08, 7.09], [4.15, 0.01, 6.84], [4.15, 0.0, 9.88], [2.07, 2.08, 9.89], [2.07, 2.09, 12.75], [-0.0, 20.73, 12.87], [0.0, 0.09, 15.82], [2.07, 2.11, 15.66], [2.07, 6.23, 7.09], [4.15, 4.15, 6.84], [4.15, 4.15, 9.88], [2.07, 6.23, 9.89], [2.07, 6.27, 12.78], [-0.0, 4.19, 12.81], [4.15, 4.13, 15.75], [2.07, 6.37, 15.77], [2.07, 10.38, 7.09], [4.15, 8.3, 6.84], [4.15, 8.3, 9.88], [2.07, 10.37, 9.89], [2.07, 10.37, 12.74], [-0.0, 8.31, 12.91], [0.0, 8.58, 16.48], [2.07, 10.36, 15.58], [2.07, 14.52, 7.09], [4.15, 12.45, 6.84], [4.15, 12.45, 9.88], [2.07, 14.52, 9.89], [2.07, 14.53, 12.8], [-0.0, 12.45, 12.8], [0.0, 12.38, 15.69], [2.07, 14.43, 15.85], [2.07, 18.67, 7.09], [4.15, 16.6, 6.84], [4.15, 16.59, 9.88], [2.07, 18.67, 9.89], [2.07, 18.65, 12.8], [-0.0, 16.59, 12.99], [0.0, 16.43, 16.49], [2.07, 18.68, 15.76], [2.08, 16.34, 31.53], [-0.0, 14.59, 31.55], [4.14, 11.34, 30.76], [4.15, 12.98, 30.74], [2.92, 14.17, 30.39], [1.23, 14.17, 30.39], [4.15, 15.4, 29.98], [4.15, 17.04, 29.68], [-0.0, 13.92, 29.09], [2.07, 12.0, 29.07], [2.07, 15.37, 28.07], [0.0, 17.35, 28.0], [0.0, 13.55, 27.41], [-0.0, 11.91, 27.03], [1.24, 17.61, 26.78], [2.91, 17.6, 26.78], [0.0, 16.38, 26.5], [0.0, 14.73, 26.16], [-0.0, 10.94, 25.53], [2.07, 12.91, 25.5], [2.07, 16.36, 24.51], [0.0, 14.4, 24.48], [0.0, 11.28, 23.85], [0.0, 12.92, 23.5], [2.92, 14.15, 23.23], [1.23, 14.15, 23.23], [0.0, 15.37, 22.97], [0.0, 17.0, 22.61], [0.0, 13.88, 21.99], [2.07, 11.94, 21.95], [2.07, 15.44, 20.97], [4.15, 17.34, 20.93], [0.0, 13.59, 20.29], [0.0, 11.94, 19.92], [1.23, 17.63, 19.69], [2.92, 17.63, 19.69], [4.15, 16.42, 19.35], [0.0, 14.79, 19.1], [0.0, 11.08, 18.34], [2.07, 13.05, 18.53], [2.08, 9.43, 31.53], [-0.0, 7.68, 31.55], [4.14, 4.43, 30.76], [4.15, 6.06, 30.74], [2.92, 7.26, 30.39], [1.23, 7.26, 30.39], [4.15, 8.48, 29.98], [4.15, 10.12, 29.68], [-0.0, 7.0, 29.09], [2.07, 5.09, 29.07], [2.07, 8.46, 28.07], [0.0, 10.44, 28.0], [0.0, 6.64, 27.41], [-0.0, 5.0, 27.03], [1.24, 10.69, 26.78], [2.91, 10.69, 26.78], [0.0, 9.47, 26.5], [0.0, 7.82, 26.16], [-0.0, 4.03, 25.53], [2.07, 6.0, 25.5], [2.07, 9.45, 24.51], [0.0, 7.48, 24.48], [0.0, 4.37, 23.85], [0.0, 6.01, 23.5], [2.92, 7.24, 23.23], [1.23, 7.24, 23.23], [0.0, 8.46, 22.95], [0.0, 10.1, 22.56], [0.0, 6.97, 22.0], [2.07, 5.02, 21.95], [2.07, 8.52, 20.88], [0.0, 10.44, 20.85], [4.15, 6.66, 20.32], [4.15, 4.99, 19.98], [1.23, 10.74, 19.58], [2.92, 10.74, 19.58], [4.15, 9.51, 19.26], [4.15, 7.81, 19.07], [0.0, 4.18, 18.44], [2.07, 5.97, 18.5], [2.08, 2.52, 31.53], [-0.0, 0.76, 31.55], [4.14, 18.25, 30.76], [4.15, 19.89, 30.74], [2.92, 0.35, 30.39], [1.23, 0.34, 30.39], [4.15, 1.57, 29.98], [4.15, 3.21, 29.68], [-0.0, 0.09, 29.09], [2.07, 18.92, 29.07], [2.07, 1.54, 28.07], [0.0, 3.53, 28.0], [0.0, 20.46, 27.41], [-0.0, 18.83, 27.03], [1.24, 3.78, 26.78], [2.91, 3.78, 26.78], [0.0, 2.56, 26.5], [0.0, 0.91, 26.16], [-0.0, 17.85, 25.53], [2.07, 19.83, 25.5], [2.07, 2.54, 24.51], [0.0, 0.57, 24.48], [0.0, 18.19, 23.85], [0.0, 19.84, 23.51], [2.92, 0.33, 23.23], [1.23, 0.33, 23.23], [0.0, 1.55, 22.97], [0.0, 3.18, 22.59], [0.0, 0.07, 22.0], [2.07, 18.85, 22.0], [2.07, 1.59, 20.91], [0.0, 3.51, 20.89], [4.15, 20.51, 20.32], [4.15, 18.85, 20.03], [1.22, 3.76, 19.63], [2.93, 3.76, 19.63], [4.15, 2.54, 19.22], [4.15, 0.87, 19.03], [0.0, 18.02, 18.51], [2.07, 19.76, 18.53]], "largest_force_eV_per_A": 0.034}, "run_times": ["structure search with the learned potential PET-MAD and D3 (160 atoms): 431 s on 16 vCPUs (AMD EPYC).", "r²SCAN+rVV10 relaxation of a slab in our DFT code, 3 runs (40 to 160 atoms): 46 to 257 s each on 16 vCPUs (AMD EPYC, Intel Xeon).", "r²SCAN+rVV10 single point of a slab in our DFT code, 3 runs (40 to 160 atoms): 33 to 535 s each on 16 vCPUs (AMD EPYC)."]}